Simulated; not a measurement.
{"formula": "C18H12Br2", "space_group": "P2_1/c", "property": "refractive index and optical absorption", "method": {"name": "r²SCAN+rVV10 by independent particles, moved to HSE06's gap, without excitons, local fields, phonons or spin–orbit coupling", "program": "dft", "known_error": "In our tests on three crystals of molecules or rare-gas atoms the refractive index was 6 to 9% too high, partly because their relaxed cells are denser than the measured ones."}, "notes": ["Local fields, which are strong in a molecule or a molecular ion, would lower the index most along its bonds, and can halve the birefringence.", "The onsets rest on HSE06's gap, which is too narrow in such crystals, and leave out excitons, which lower a real edge and so take back much of that error, or reverse it. In our two tests, that gap lay 0.3 and 0.4 eV above the measured edge of absorption.", "Coordinates of k are in the reciprocal axes of the conventional cell."], "caution": "The crystal's structure or ground state is in some doubt; see the notes after the results.", "structure": {"cell": {"a": 5.23, "b": 17.212, "c": 8.787, "beta": 121.05}, "sites": [["C", "4e", 0.0034, 0.0012, 0.084], ["C", "4e", 0.1938, 0.5553, 0.4232], ["C", "4e", 0.2212, 0.5558, 0.701], ["C", "4e", 0.2569, 0.58, 0.2845], ["C", "4e", 0.3207, 0.5807, 0.8723], ["C", "4e", 0.3392, 0.5896, 0.602], ["C", "4e", 0.351, 0.171, 0.6521], ["C", "4e", 0.4443, 0.1469, 0.8248], ["C", "4e", 0.4631, 0.1393, 0.5532], ["H", "4e", 0.1336, 0.5451, 0.1647], ["H", "4e", 0.1948, 0.6411, 0.2491], ["H", "4e", 0.2337, 0.5561, 0.9499], ["H", "4e", 0.3513, 0.1728, 0.8982], ["H", "4e", 0.386, 0.16, 0.4199], ["H", "4e", 0.4955, 0.5761, 0.3322], ["Br", "4e", 0.0625, 0.248, 0.051]], "relaxed_in": "r²SCAN+rVV10", "starting_structure": "a measured one from the Crystallography Open Database"}, "values": {"refractive_index_at_long_wavelengths": 2.07, "electronic_permittivity": 4.29, "refractive_index_at_589_nm": 2.37, "refractive_index_at_589_nm_by_polarisation": {"at 5° from c": 2.08, "along b": 2.51, "nearly perpendicular to the bc plane": 2.51}, "birefringence_at_long_wavelengths": 0.16, "birefringence_at_589_nm": 0.433, "abbe_number": null, "onset_of_direct_absorption_at_1_per_μm_eV": 2.23, "onset_above_band_gap_eV": 0.12, "onset_of_direct_absorption_at_10_per_μm_eV": 2.6, "direct_absorption_at_589_nm_per_μm": 0, "efficiency_of_an_ideal_solar_cell_0.5_μm_thick_by_direct_absorption_percent": 15.8}, "ground_state": {"method": "r²SCAN+rVV10", "program": "dft", "energy_above_hull_meV_per_atom": 167, "magnetic_order": "none"}, "notes_on_the_results": {"notes": ["Every transition is moved up by 0.59 eV, which makes the least direct gap 2.12 eV, as in HSE06. That is also its band gap, to within 0.02 eV.", "The transition across r²SCAN+rVV10's least direct gap, at a point near k = (0.49, 0, −0.66), is weak: its Kane energy 2|p|²/m is 0.03 eV, as a mean over polarisations. The first transition at that point whose mean Kane energy is 1 eV or more lies 0.50 eV higher.", "Some polarisation reaches 1 per μm at 2.17 eV, and at 3.32 eV all of them do, a spread of 1.14 eV. The first polarisation lies along b and the last at 23° from c, 90° apart. In between, the strongest absorption falls back to 1.5 per μm, at 2.38 eV.", "Up to 9 eV, the mean ε₂, smoothed by 0.1 eV, has 5 peaks, of which the lowest in energy and the most prominent are 5.0 at 2.7 eV, 5.9 at 4.0 eV, 2.1 at 5.2 eV and 2.3 at 6.2 eV.", "The mean index rises by 0.7594 from 656 to 486 nm, for an Abbe number of 1.8, which doesn't count, since the crystal absorbs at or near those wavelengths.", "Sunlight (AM1.5G) offers 12.3 mA/cm² above the band gap of 2.11 eV, of which a film 500 nm thick on a mirror, with no reflection at its front, absorbs 9.5. With only the radiative loss of a perfect absorber with that gap, a film's efficiency would be 15.8%.", "The remaining notes are on the crystal's structure and ground state.", "In our tests on crystals of molecules, so narrow a gap in r²SCAN+rVV10 was typically 25 to 40% narrower than HSE06's, which may itself be too narrow."]}, "run_times": {"this_property": ["HSE06 single point with band energies (64 atoms, 18 k-points, bands at 9 k-points): 58 s on 32 vCPUs (Intel Xeon).", "r²SCAN+rVV10 single point with independent-particle optics (64 atoms, 24 k-points, 12-point k-mesh for the optics, 258 bands, k·p interpolation between the k-points): 48 s on 16 vCPUs (Intel Xeon).", "r²SCAN+rVV10 single point with independent-particle optics (64 atoms, 24 k-points, 1 k-point for the optics, 84 empty bands): 35 s on 16 vCPUs (Intel Xeon).", "Together these used 53 vCPU-minutes."]}}